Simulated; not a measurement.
{"material": "amorphous SiO₂/largely crystalline HfO₂ with an oxide layer of Gd, at 3.6×10¹⁴ cations/cm²", "family": "thinner and thicker dipole layers between amorphous silica and largely crystalline hafnia", "design": {"dopant": "Gd", "codopant": null, "share": 50, "cations": 4}, "added_cations_1e14_per_cm2": {"Gd": 3.63}, "method": "Learned potentials made this structure. NEP89 quenched the two films, and PET-MAD relaxed them, and then, with every mass set to 25 u, melted the middle of the stack at 5000 K, held it at 3200 K for 4.5 ps, cooled it to 1400 K in 9 ps and then to 100 K, and relaxed it. r²SCAN in VASP at 420 eV (PAW, Γ point, dipole correction) then relaxed it for up to 12 steps, towards 0.12 eV/Å. Atoms tagged 0 stayed where the potentials put them, and those tagged 2 moved as one body. A threshold shift is the vacuum step of a blank, which is the same stack with a layer of HfO₂, less this stack's. The learned potential is poor for open 4f shells, so it melted Y in place of Gd, and only the DFT relaxation tells the two apart. There Gd is trivalent, with its 4f electrons held in the core, so their levels are left out of the gap. Our DFT code has no PAW file of Eu, Gd or Yb with 4f in the core, so VASP calculated these cells. The undoped ones are our DFT code's. The blank's layer has as many cations as this one. What HSE06 adds to the blank is taken from a blank with eight. No cell was tested for whether bonds still join the silica to the hafnia.", "check_against_measurements": "At this dose the method failed its check. With La, Al and Y, mean shifts from the blank were 0.165 V off, where predicting no shift gives 0.166, though the three came out in the measured order. From the stack with no layer, which wasn't the check's zero, they were 0.05 V off. The measured values were interpolated or scaled from other doses, and the other elements and quantities are unchecked at this one. Measured with Gd alone, in other stacks: about −0.35 V from a cap of unknown dose, though +0.11 V without the gate's silicon overlayer (Caraveo-Frescas et al., Applied Physics Letters, 2012).", "limits": "There is no silicon channel, gate metal or fixed charge, and the layer was put at the interface by hand. The potentials have no explicit long-range electrostatics. PET-MAD's energies favour large dipoles more than r²SCAN's do, so it probably exaggerates differences between layers. The slab's free faces can set its gap. The melt's height is fixed by an assumed volume for each oxide, which the added thickness mostly repeats.", "note": "This is one small glass. Its step scatters from glass to glass by 0.6 to 1.2 V, depending on the layer, so only the mean of many is a prediction. A state's shares are of its weight inside VASP's PAW spheres, and another division would give other shares.", "zero_of_the_shifts": "The blank only adds HfO₂ to HfO₂, which should shift nothing, yet its vacuum step lies 0.21 ± 0.05 V from that of the stack with no layer, for an unknown cause. So the zero of these shifts is unsure by about that much, and those from the blank were mostly more negative than the measured ones.", "threshold_shift_of_all_cells_V": {"mean": -0.266, "standard_error": 0.08, "cells": 127, "mean_from_the_stack_with_no_layer": -0.051}, "r2SCAN": {"vacuum_step_hafnia_less_silica_eV": -1.244, "slab_gap_eV": 4.53, "highest_filled_state_shares": {"O": 0.94, "Si": 0.0, "Hf": 0.05, "Gd": 0.01}, "lowest_empty_state_shares": {"O": 0.16, "Si": 0.0, "Hf": 0.83, "Gd": 0.01}, "threshold_shift_V": 0.73, "largest_force_left_eV_per_angstrom": 0.197, "dopants": {"Gd": {"effective_coordination_number": 5.23, "oxygen_bond_angstrom": 2.28, "share_of_its_oxygens_on_Si": 0.7, "share_of_its_oxygens_on_Hf": 0.6}}, "Si_O_Si_bridges": 40, "oxygens_on_one_Si": 16, "O_O_bonds": 0}, "structure_from_the_learned_potentials": {"cell_angstrom": [10.5, 10.5, 28.0], "elements": "O O O Si O O Si O O Si Si Si O O Si Si O Si O Si O Si Si Si O O Si O Si O O O Si Si O O Si O O Si O O Si O O O O O O O O O O Si O Si Si O O Si O O O O O O O O Si O O O O Hf Hf O O O O O O O O Hf Hf O O Hf O O O Hf O O O O Hf Hf O O O O Hf O Hf O O O Hf O Hf Hf O O O O O Hf Hf Hf O O O Hf Hf O O Hf O Hf O O O Hf O Hf O O O O Hf O Hf O O Gd O Gd O O O Gd Gd O", "tags": "0110111100111100010000100000110111010111101111010000110011100111100010102121122122212112121111111122221112222122121112211221221112222211211222111111111111", "positions_angstrom": [[9.99, 1.163, 5.408], [6.98, 1.119, 10.848], [3.829, 7.199, 14.165], [6.334, 0.602, 7.198], [10.278, 8.225, 9.339], [7.789, 4.568, 14.144], [9.048, 3.394, 11.058], [0.423, 9.682, 11.344], [8.33, 4.993, 7.9], [7.31, 4.896, 9.164], [0.09, 1.728, 9.287], [4.273, 8.778, 9.921], [8.318, 9.289, 10.699], [0.006, 2.937, 10.423], [10.016, 8.405, 7.788], [2.273, 7.023, 7.018], [2.165, 5.665, 6.12], [8.538, 3.729, 15.34], [5.89, 4.426, 8.484], [10.462, 2.546, 6.197], [2.137, 4.033, 8.189], [7.879, 7.685, 5.974], [4.12, 3.621, 11.443], [8.198, 4.75, 6.284], [9.816, 9.944, 7.288], [5.176, 10.099, 6.646], [4.969, 8.501, 6.868], [7.59, 0.715, 6.179], [5.34, 1.109, 10.866], [7.119, 6.094, 10.175], [8.616, 7.689, 7.412], [4.59, 2.445, 10.359], [0.136, 5.818, 11.612], [9.822, 8.634, 10.816], [2.608, 6.528, 8.543], [7.851, 3.536, 9.994], [9.007, 10.452, 5.963], [0.924, 5.193, 12.845], [3.37, 4.732, 10.503], [7.88, 0.16, 9.903], [2.527, 0.45, 11.977], [3.49, 7.952, 6.423], [4.702, 8.145, 13.048], [9.936, 7.309, 11.758], [9.254, 0.902, 9.605], [5.211, 1.212, 12.464], [8.546, 9.016, 5.211], [9.226, 4.959, 11.536], [6.987, 0.029, 8.563], [0.841, 7.789, 7.067], [8.214, 6.169, 5.441], [1.482, 3.083, 5.836], [4.427, 7.985, 11.374], [3.517, 7.668, 15.688], [6.249, 7.796, 6.13], [5.566, 3.624, 7.085], [2.274, 5.178, 9.388], [4.303, 9.599, 13.638], [1.412, 0.877, 9.586], [2.477, 4.132, 6.604], [10.492, 2.224, 7.78], [8.888, 2.564, 12.427], [4.914, 10.258, 10.145], [2.668, 9.136, 9.874], [6.199, 7.577, 13.192], [5.664, 2.043, 7.398], [4.088, 3.887, 6.457], [4.992, 8.235, 8.457], [1.82, 10.264, 10.718], [6.736, 4.058, 6.037], [0.922, 5.595, 10.207], [9.41, 3.754, 5.854], [3.582, 0.427, 20.775], [8.951, 0.552, 18.496], [2.169, 5.684, 21.26], [2.056, 3.785, 17.168], [2.354, 9.042, 18.925], [8.79, 2.186, 22.74], [8.792, 9.181, 22.741], [7.616, 5.661, 19.093], [1.054, 0.435, 20.975], [6.305, 3.936, 20.975], [0.732, 9.185, 22.787], [8.828, 3.916, 18.731], [10.086, 0.434, 22.367], [10.08, 9.291, 18.775], [2.213, 0.641, 17.276], [2.17, 9.184, 21.26], [2.565, 2.199, 19.233], [8.791, 5.686, 22.742], [7.744, 2.221, 19.14], [3.814, 3.739, 18.568], [7.424, 0.4, 17.19], [8.264, 4.458, 16.787], [0.209, 7.416, 17.166], [4.952, 2.041, 18.578], [3.796, 7.369, 18.682], [0.965, 2.044, 16.548], [8.834, 7.429, 20.783], [3.54, 9.182, 22.733], [8.834, 0.43, 20.784], [0.732, 2.185, 22.788], [1.22, 5.623, 17.532], [7.642, 9.215, 19.154], [1.06, 9.346, 17.292], [6.306, 0.437, 20.975], [3.581, 3.931, 20.777], [1.053, 3.934, 20.972], [4.834, 7.434, 22.362], [2.325, 5.796, 19.131], [7.422, 9.185, 21.268], [2.168, 2.185, 21.26], [4.912, 0.112, 16.961], [5.98, 2.184, 22.788], [5.022, 1.88, 14.861], [7.603, 2.378, 15.412], [5.513, 4.164, 12.192], [4.833, 0.433, 22.36], [10.086, 3.934, 22.366], [3.562, 0.972, 13.661], [10.097, 2.442, 18.115], [1.055, 7.434, 20.974], [6.307, 7.436, 20.977], [5.911, 1.886, 16.653], [4.834, 3.934, 22.361], [5.98, 5.684, 22.789], [2.866, 6.549, 16.732], [6.336, 9.208, 17.565], [4.925, 9.051, 18.991], [7.42, 2.185, 21.267], [3.539, 2.182, 22.731], [3.541, 5.686, 22.732], [0.734, 5.683, 22.787], [10.086, 7.433, 22.366], [4.933, 7.745, 16.657], [9.067, 7.477, 18.612], [3.583, 7.43, 20.776], [7.637, 7.61, 17.174], [10.142, 3.354, 15.214], [8.831, 3.933, 20.784], [7.421, 5.685, 21.269], [5.98, 9.186, 22.788], [3.682, 0.436, 18.646], [1.839, 1.753, 14.68], [4.836, 5.684, 18.75], [6.374, 5.725, 17.189], [5.245, 3.834, 16.957], [0.87, 3.077, 13.173], [2.472, 8.87, 15.868], [10.257, 0.326, 16.74], [3.099, 3.005, 12.574], [6.705, 2.547, 13.366], [7.061, 5.88, 12.299], [10.13, 5.515, 18.728]]}, "structure_after_r2SCAN": {"cell_angstrom": [10.5, 10.5, 28.0], "elements": "O O O Si O O Si O O Si Si Si O O Si Si O Si O Si O Si Si Si O O Si O Si O O O Si Si O O Si O O Si O O Si O O O O O O O O O O Si O Si Si O O Si O O O O O O O O Si O O O O Hf Hf O O O O O O O O Hf Hf O O Hf O O O Hf O O O O Hf Hf O O O O Hf O Hf O O O Hf O Hf Hf O O O O O Hf Hf Hf O O O Hf Hf O O Hf O Hf O O O Hf O Hf O O O O Hf O Hf O O Gd O Gd O O O Gd Gd O", "tags": "0110111100111100010000100000110111010111101111010000110011100111100010102121122122212112121111111122221112222122121112211221221112222211211222111111111111", "positions_angstrom": [[9.99, 1.163, 5.408], [6.891, 1.158, 10.785], [3.725, 7.181, 13.652], [6.334, 0.602, 7.198], [10.242, 8.264, 9.346], [7.795, 4.527, 13.787], [9.113, 3.394, 10.997], [0.388, 9.661, 11.376], [8.33, 4.993, 7.9], [7.31, 4.896, 9.164], [0.109, 1.703, 9.272], [4.286, 8.856, 9.84], [8.28, 9.344, 10.727], [0.075, 2.96, 10.346], [10.016, 8.405, 7.788], [2.273, 7.023, 7.018], [2.165, 5.665, 6.12], [8.568, 3.744, 14.986], [5.89, 4.426, 8.484], [10.462, 2.546, 6.197], [2.137, 4.033, 8.189], [7.879, 7.685, 5.974], [4.127, 3.689, 11.346], [8.198, 4.75, 6.284], [9.816, 9.944, 7.288], [5.176, 10.099, 6.646], [4.969, 8.501, 6.868], [7.59, 0.715, 6.179], [5.23, 1.176, 10.674], [7.174, 6.167, 10.077], [8.616, 7.689, 7.412], [4.554, 2.552, 10.204], [0.137, 5.861, 11.594], [9.769, 8.654, 10.824], [2.608, 6.528, 8.543], [7.852, 3.551, 10.006], [9.007, 10.452, 5.963], [0.958, 5.306, 12.831], [3.352, 4.826, 10.479], [7.861, 0.199, 9.903], [2.476, 0.439, 11.987], [3.49, 7.952, 6.423], [4.813, 8.222, 12.911], [9.84, 7.308, 11.734], [9.233, 0.948, 9.617], [5.061, 1.162, 12.258], [8.546, 9.016, 5.211], [9.281, 4.938, 11.495], [6.987, 0.029, 8.563], [0.841, 7.789, 7.067], [8.214, 6.169, 5.441], [1.482, 3.083, 5.836], [4.726, 8.164, 11.25], [3.325, 7.703, 15.13], [6.249, 7.796, 6.13], [5.566, 3.624, 7.085], [2.242, 5.196, 9.373], [4.405, 9.608, 13.639], [1.386, 0.788, 9.57], [2.477, 4.132, 6.604], [10.492, 2.224, 7.78], [8.984, 2.484, 12.312], [4.743, 10.417, 9.849], [2.659, 9.048, 9.974], [6.261, 7.624, 13.258], [5.664, 2.043, 7.398], [4.088, 3.887, 6.457], [4.992, 8.235, 8.457], [1.792, 10.215, 10.746], [6.736, 4.058, 6.037], [0.888, 5.631, 10.17], [9.41, 3.754, 5.854], [3.363, 0.415, 20.136], [8.851, 0.524, 17.914], [1.95, 5.671, 20.621], [2.095, 3.897, 16.609], [2.165, 8.986, 18.353], [8.571, 2.173, 22.101], [8.573, 9.169, 22.102], [7.445, 5.688, 18.502], [0.835, 0.422, 20.336], [6.086, 3.923, 20.336], [0.514, 9.172, 22.148], [8.683, 3.929, 18.151], [9.867, 0.421, 21.728], [9.897, 9.246, 18.185], [2.202, 0.444, 16.716], [1.952, 9.171, 20.622], [2.246, 2.185, 18.485], [8.572, 5.673, 22.104], [7.484, 2.229, 18.394], [3.697, 3.796, 17.984], [7.396, 0.269, 16.583], [8.14, 4.579, 16.316], [0.032, 7.399, 16.572], [4.738, 2.04, 18.141], [3.594, 7.363, 18.082], [1.081, 2.06, 16.461], [8.615, 7.416, 20.144], [3.321, 9.169, 22.094], [8.615, 0.417, 20.145], [0.513, 2.172, 22.149], [1.034, 5.622, 16.879], [7.456, 9.162, 18.565], [0.897, 9.307, 16.724], [6.087, 0.424, 20.336], [3.362, 3.919, 20.138], [0.834, 3.921, 20.333], [4.615, 7.421, 21.723], [2.12, 5.811, 18.511], [7.203, 9.172, 20.629], [1.95, 2.172, 20.621], [4.893, 0.168, 16.483], [5.761, 2.172, 22.15], [5.105, 1.936, 14.594], [7.692, 2.371, 15.124], [5.532, 4.204, 12.04], [4.614, 0.42, 21.722], [9.867, 3.921, 21.727], [3.575, 0.973, 13.612], [9.979, 2.424, 17.773], [0.836, 7.421, 20.335], [6.088, 7.423, 20.338], [5.976, 1.9, 16.396], [4.615, 3.921, 21.722], [5.762, 5.671, 22.15], [2.684, 6.588, 16.172], [6.221, 9.17, 16.972], [4.76, 9.033, 18.402], [7.202, 2.173, 20.628], [3.32, 2.17, 22.092], [3.322, 5.673, 22.093], [0.515, 5.67, 22.148], [9.867, 7.421, 21.727], [4.723, 7.8, 16.116], [8.904, 7.431, 18.002], [3.364, 7.417, 20.137], [7.53, 7.62, 16.543], [10.195, 3.535, 15.045], [8.612, 3.92, 20.145], [7.202, 5.672, 20.63], [5.761, 9.174, 22.149], [3.616, 0.354, 18.08], [1.887, 1.831, 14.545], [4.659, 5.706, 18.158], [6.197, 5.772, 16.541], [5.194, 3.81, 16.53], [0.944, 3.109, 13.038], [2.209, 8.846, 15.214], [10.229, 0.41, 16.319], [3.129, 3.037, 12.457], [6.727, 2.459, 13.062], [7.074, 5.955, 12.197], [9.992, 5.495, 18.135]]}, "run_times": ["melt and quench of 2 cells with the learned potential PET-MAD, 64 runs (154 atoms): 1,945 to 4,539 s each on 4 vCPUs (AMD EPYC, Intel Xeon).", "r²SCAN relaxation in VASP, 128 runs (154 atoms): 628 to 22,147 s each on 16 vCPUs (AMD EPYC, Intel Xeon).", "HSE06 single point in VASP, 4 runs (154 atoms): 990 to 1,889 s each on 16 vCPUs (AMD EPYC)."]}